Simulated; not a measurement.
{"formula": "Fr2MoBr6", "space_group": "Fm-3m", "property": "Bader charges", "method": {"name": "r²SCAN+U+rVV10 (U = 2.7 eV on Mo), with Bader's analysis of the density", "program": "our DFT code", "known_error": "In our tests on over 100 crystals, our DFT code's and VASP's mean charges of an element differed by 0.01 e in the median, and by about 0.3 e at most, in perchlorates, where our DFT code's match a calculation with all the electrons."}, "notes": ["A Bader charge is not an oxidation state: in a salt it's usually smaller, and in an alloy it also counts how the atoms share the space.", "Our own script averages the atoms' charges, and gives any maximum of the density on a bond between two like atoms of a non-metal or metalloid to those atoms.", "The values leave out spin–orbit coupling.", "The remaining notes are on the crystal's structure and ground state.", "Nearly all the compounds of Fr from which the hull is built are copies of like elements' compounds, so a missing competing phase is likelier than usual.", "r²SCAN+U+rVV10 can choose the wrong magnetic order, or give one to a crystal that really has none."], "caution": "The crystal's structure or ground state is in some doubt; see the notes after the results.", "structure": {"cell": {"a": 10.79}, "sites": [["Fr", "8c", 0.25, 0.25, 0.25], ["Mo", "4a", 0, 0, 0], ["Br", "24e", 0.2377, 0, 0]], "relaxed_in": "r²SCAN+U+rVV10 (U = 2.7 eV on Mo)", "starting_structure": "a guess, made by putting other elements into another crystal's structure, with its cell estimated from like compounds, by learned potentials and a fit to DFT's volumes"}, "values": {"mean_charges_e": {"Fr": 0.86, "Mo": 1.73, "Br": -0.58}, "mean_basin_volumes_Å3": {"Fr": 40.3, "Mo": 13.7, "Br": 36.4}}, "ground_state": {"method": "r²SCAN+U+rVV10", "program": "our DFT code", "energy_above_hull_meV_per_atom": 1, "magnetic_order": "ferromagnetic", "kind_of_order_is_decided_in_this_method": false}, "notes_on_the_results": {"notes": ["The remaining notes are on the crystal's structure and ground state.", "The magnetic order is undecided, since the lowest states are too close to rank with confidence. The spins lie 7.6 Å or more apart and hardly couple, so they would be paramagnetic at all but the lowest temperatures.", "The gap depends on the order: in r²SCAN+U+rVV10 and on the same k-points, another state, with opposed spins and no net moment, has a gap that is 0.16 eV wider.", "The gap in r²SCAN+U+rVV10 may be too narrow, but a U on Mo or W can also open a gap in a crystal that is really a metal."]}, "run_times": {"this_property": ["Our DFT code, r²SCAN+U+rVV10 single point with Bader charges (9 atoms, 128 k-points, spin-polarised): 92 s on 4 vCPUs (Intel Xeon)."]}}